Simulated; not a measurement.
{"formula": "Nb4AgGaC2", "space_group": "P-6m2", "property": "orbital make-up of the electronic states", "method": {"name": "r²SCAN, with Löwdin's projections of the states", "program": "our DFT code", "known_error": "In our tests on 61 crystals, our DFT code and VASP agreed within 0.05 eV on a centre and 1 point on a share nine times in ten, but another choice of orbitals often changes a share by 10 to 60% of itself, and typically moves a centre by 0.1 eV, or by 0.3 for an early metal's d and 0.7 for a metal's p."}, "notes": ["Our DFT code projects the states on free atoms' orbitals, made orthogonal by Löwdin's method, and our own script averages over energy, so counts and shares are approximate.", "A shell's centre is the mean energy of the middle 80% of its filled states, over all its element's atoms, and its marks are the means around their 10% and 90% points. Its count includes its share of the bonds, so a formally empty shell has one too.", "Energies are from the Fermi level, and states are counted down to −12 eV, or −17 for Nb 4d, Ga 4s, Ga 4p and C 2p. A shell may have gaps between its marks, so its centre is a mean and needn't be a level. Weight in a distant band can pull a mark far out, and the centre too.", "Densities of states are of both spins, and are converged to about 5%, except beside narrow peaks and in dips. Those at the Fermi level are averaged over about 0.1 eV, so beside a steep edge they take in its tail.", "The rest of the states lies in shells that aren't named, such as most elements' outer s, or in no orbital, as between the atoms. Most metals' empty p shells aren't projected on, so their neighbours' counts and shares take in part of that weight."], "values": {"filled_shells": {"Nb 4d": {"electrons_per_atom": 4.1, "centre_eV": -3.13, "lower_mark_eV": null, "upper_mark_eV": -0.6}, "Ag 4d": {"electrons_per_atom": 9.7, "centre_eV": -4.88, "lower_mark_eV": -5.6, "upper_mark_eV": -3.9}, "Ga 4s": {"electrons_per_atom": 1.1, "centre_eV": -6.49, "lower_mark_eV": -8.9, "upper_mark_eV": -3.5}, "Ga 4p": {"electrons_per_atom": 2.1, "centre_eV": -2.99, "lower_mark_eV": -7.3, "upper_mark_eV": -1.3}, "C 2p": {"electrons_per_atom": 3.1, "centre_eV": -4.75, "lower_mark_eV": -6.1, "upper_mark_eV": -3.4}}, "states_at_the_fermi_level_per_eV_per_atom": 0.46, "mean_states_per_eV_per_atom_in_ranges_from_the_fermi_level": {"−1.5 to 0 eV": 0.49, "−0.3 to 0 eV": 0.43, "0 to 0.3 eV": 0.45, "0 to 1.5 eV": 0.54}, "shares_at_the_fermi_level_percent": {"Nb 4d": 77, "Ag 4d": 4, "C 2p": 4, "Ga 4p": 3, "the rest": 12}, "states_at_the_fermi_level_per_eV_per_atom_of_its_element": {"Nb 4d": 0.71, "Ag 4d": 0.14, "Ga 4s": 0.006, "Ga 4p": 0.099, "C 2p": 0.066}}, "structure": {"cell": {"a": 3.139, "c": 13.901}, "sites": [["Nb", "2g", 0, 0, 0.3435], ["Nb", "2h", "1/3", "2/3", 0.1704], ["Ag", "1a", 0, 0, 0], ["Ga", "1d", "1/3", "2/3", 0.5], ["C", "2i", "2/3", "1/3", 0.2549]], "relaxed_in": "r²SCAN", "starting_structure": "a calculated one from the Open Quantum Materials Database"}, "ground_state": {"method": "r²SCAN", "program": "our DFT code", "energy_above_hull_meV_per_atom": 106, "magnetic_order": "none"}, "notes_on_the_results": {"notes": ["Part of Nb 4d lies far down, among the s bands, which pull its lower mark down to −7.6 eV, so that isn't given as a value.", "Within 1.5 eV of the Fermi level the density of states, per eV and atom and averaged over about 0.1 eV, is highest (0.73) at −1.00 eV. Within 1.5 eV of the Fermi level it is lowest (0.38) at the lower end of that range."]}, "run_times": {"this_property": ["Our DFT code, r²SCAN single point with density of states (8 atoms, 507 k-points, 2,880-point k-mesh for the density of states): 62 s on 4 vCPUs (Intel Xeon)."]}}